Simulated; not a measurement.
{"formula": "Ti8C3N2", "space_group": "C2/m", "property": "orbital make-up of the electronic states", "method": {"name": "r²SCAN, with Löwdin's projections of the states", "program": "our DFT code", "known_error": "In our tests on 61 crystals, our DFT code and VASP agreed within 0.05 eV on a centre and 1 point on a share nine times in ten, but another choice of orbitals often changes a share by 10 to 60% of itself, and typically moves a centre by 0.1 eV, or by 0.3 for an early metal's d and 0.7 for a metal's p."}, "notes": ["Our DFT code projects the states on free atoms' orbitals, made orthogonal by Löwdin's method, and our own script averages over energy, so counts and shares are approximate.", "A shell's centre is the mean energy of the middle 80% of its filled states, over all its element's atoms, and its marks are the means around their 10% and 90% points. Its count includes its share of the bonds, so a formally empty shell has one too.", "What a shell has below the lowest energy that is counted, as in the 2s bands of N, O and F, is left out, so its count can be short.", "Energies are from the Fermi level, and states are counted down to −12 eV. A shell may have gaps between its marks, so its centre is a mean and needn't be a level. Weight in a distant band can pull a mark far out, and the centre too.", "Densities of states are of both spins, and are converged to about 5%, except beside narrow peaks and in dips. Those at the Fermi level are averaged over about 0.1 eV, so beside a steep edge they take in its tail.", "The rest of the states lies in shells that aren't named, such as most elements' outer s, or in no orbital, as between the atoms. Most metals' empty p shells aren't projected on, so their neighbours' counts and shares take in part of that weight."], "values": {"filled_shells": {"Ti 3d": {"electrons_per_atom": 2.7, "centre_eV": -2.53, "lower_mark_eV": -6.4, "upper_mark_eV": -0.4}, "C 2p": {"electrons_per_atom": 3.4, "centre_eV": -3.67, "lower_mark_eV": -5.3, "upper_mark_eV": -2.5}, "N 2p": {"electrons_per_atom": 4.2, "centre_eV": -5.26, "lower_mark_eV": -6.2, "upper_mark_eV": -3.7}}, "states_at_the_fermi_level_per_eV_per_atom": 0.44, "mean_states_per_eV_per_atom_in_ranges_from_the_fermi_level": {"−1.5 to 0 eV": 0.54, "−0.3 to 0 eV": 0.42, "0 to 0.3 eV": 0.48, "0 to 1.5 eV": 0.61}, "shares_at_the_fermi_level_percent": {"Ti 3d": 92, "C 2p": 2, "N 2p": 1, "the rest": 5}, "states_at_the_fermi_level_per_eV_per_atom_of_its_element": {"Ti 3d": 0.66, "C 2p": 0.038, "N 2p": 0.034}}, "structure": {"cell": {"a": 10.485, "b": 6.056, "c": 5.248, "beta": 110.13}, "sites": [["Ti", "4i", 0.1207, 0, 0.742], ["Ti", "4i", 0.375, 0, 0.2726], ["Ti", "8j", 0.125, 0.241, 0.2652], ["C", "2a", 0, 0, 0], ["C", "4h", 0, 0.2522, 0.5], ["N", "4i", 0.2515, 0, 0.5077]], "relaxed_in": "r²SCAN", "starting_structure": "a calculated one from the Alexandria database"}, "ground_state": {"method": "r²SCAN", "program": "our DFT code", "energy_above_hull_meV_per_atom": 17, "magnetic_order": "none"}, "notes_on_the_results": {"notes": ["Within 1.5 eV of the Fermi level the density of states, per eV and atom and averaged over about 0.1 eV, is highest (0.87) at −1.30 eV. It stays above half of that from −1.78 to −0.48 eV, which reaches beyond those 1.5 eV. Within 1.5 eV of the Fermi level it is lowest (0.39) at −0.35 eV."]}, "run_times": {"this_property": ["Our DFT code, r²SCAN single point with density of states (13 atoms, 7×7×7 k-mesh, 13×13×13 k-mesh for the density of states): 37 s on 16 vCPUs (AMD EPYC)."]}}